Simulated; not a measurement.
{"formula": "Sr3Pt4Ga7", "space_group": "C2/m", "property": "optical response and colour of a metal", "method": {"name": "r²SCAN", "program": "dft", "known_error": "In our tests on 21 metals, its reflectance near 633 nm missed the measured one by 4 percentage points in the median, but by 19 to 28 in copper, TiN and AuAl₂, and in an earlier test by 38 in VN."}, "notes": ["The spectrum is that of independent particles, without local fields or spin–orbit coupling. The free electrons' damping isn't calculated, but taken as 0.1 eV. The transitions between bands are smeared by 0.1 eV, and their lifetimes, which would smooth peaks and dips, are left out.", "A reflectance is a flat surface's at normal incidence, and the colour is that of its mirror reflection in daylight. They and ε are means over polarisations. The film is free-standing and has that mean ε, and the sunlight is AM1.5G. The sphere is far smaller than the wavelength, and a value for a range is a mean over photon energy.", "The lowest plasmon is taken as the first energy at which ε₁ rises through zero with an ε₂ under 2, or under 5 if that zero is sharp. The strongest peak of energy loss can lie far higher. Over 8 eV ε₁ often grazes zero, so the plasmon can be many eV wide, and another zero could have counted. Its energy hasn't been tested against measurement."], "values": {"unscreened_plasma_energy_of_free_electrons_eV": 3.69, "least_unscreened_plasma_energy_over_polarisations_eV": 2.61, "polarisation_of_plasmon_and_onset": "in the direction in which the crystal conducts best", "lowest_plasmon_eV": 13.12, "interband_onset_eV": null, "reflectance_percent": {"450 nm": 56, "550 nm": 63, "633 nm": 65, "650 nm": 66}, "permittivity_at_633_nm": {"ε1": -10, "ε2": 19}, "interband_ε2": {"0.5 eV": 103, "0.75 eV": 65, "1 eV": 48, "1.25 eV": 35, "1.5 eV": 28, "2 eV": 18, "3 eV": 8.9, "5 eV": 5.8}, "plasmonic_quality_−ε1/ε2_at_633_nm": 0.56, "colour_CIELAB": {"L*": 84, "a*": -1, "b*": 6, "C*": 6}, "sunlight_absorbed_by_an_opaque_piece_percent": 33, "daylight_through_a_10_nm_film_percent": 26, "width_of_hyperbolic_range_eV": 0.0, "absorption_of_a_small_sphere_in_water_um2_per_um3": {"400 to 700 nm": 20, "700 to 1350 nm": 4.2}, "mean_interband_ε2_from_800_to_2500_nm": 51}, "structure": {"cell": {"a": 16.149, "b": 4.377, "c": 9.442, "beta": 123.84}, "sites": [["Sr", "2a", 0, 0, 0], ["Sr", "4i", 0.3062, 0, 0.3], ["Pt", "4i", 0.1216, 0, 0.848], ["Pt", "4i", 0.3436, 0, 0.7097], ["Ga", "2c", 0, 0, 0.5], ["Ga", "4i", 0.1564, 0, 0.4289], ["Ga", "4i", 0.3228, 0, 0.9712], ["Ga", "4i", 0.4987, 0, 0.2896]], "relaxed_in": "r²SCAN", "starting_structure": "a calculated one from the Alexandria database"}, "ground_state": {"method": "r²SCAN", "program": "dft", "energy_above_hull_meV_per_atom": 84, "magnetic_order": "none"}, "notes_on_the_results": {"notes": ["The free electrons' plasma energy is 3.69 eV (4.9 along b, 3.1 nearly perpendicular to the bc plane and 2.6 at 10° from c). The plasmon is given for light polarised in the direction in which the crystal conducts best. With the transitions between bands, the lowest plasmon lies at 13.12 eV, where that polarisation's ε₁ rises through zero and ε₂, with the free electrons' part, is 0.89.", "For light polarised in the direction in which the crystal conducts best, the ε₂ of the transitions between bands is already over 1 at 0.3 eV, the lowest energy that is looked at, so no onset is given. A clear window, in which it stays under 1 just above the plasmon, is looked for only where the plasmon lies under 5 eV.", "At 633 nm, by axis, ε is −15 + 18i along b, −11 + 21i at 27° from c and −5.6 + 17i at 60° from a. Depending on the polarisation, the reflectance runs from 59 to 71%, a contrast of 12 points.", "The absorption of a small sphere of it in water has no strong, clear peak between 0.5 and 5 eV, but rises to 81 μm² per μm³ by 5 eV. The sphere's plasmon needs ε₁ near −3.5 and a small ε₂.", "From 0.3 eV, the lowest energy that is looked at, to 0.92 eV, ε₁ is negative for one polarisation and positive for another, and that is the widest of several such stretches. But to count as hyperbolic it has to be larger in size than ε₂ in both, and no such range is 0.05 eV wide. Within that stretch it comes nearest at 0.42 eV, where ε is −105 + 140i along b and 7.8 + 106i at 27° from c."]}, "run_times": {"this_property": ["r²SCAN single point with independent-particle optics (14 atoms, 240 k-points, 214 bands, k·p interpolation between the k-points): 3.1 min on 16 vCPUs (Intel Xeon)."]}}